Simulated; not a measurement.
{"formula": "PrPt", "space_group": "Cmcm", "property": "electric field gradients and quadrupole couplings", "method": {"name": "r²SCAN", "program": "our DFT code", "known_error": "These runs use's own PAW data, which differ from the ground state's."}, "notes": ["The gradients are for atoms at rest. Vzz is the tensor's principal value of largest size.", "Spin–orbit coupling is left out, which can move the gradients at and beside Pt. In our tests it moved some heavy elements' by next to nothing, and Bi's in Bi₂Se₃ by over half.", "We haven't compared a gradient at Pt with measurement, so the known error doesn't cover it.", "In our tests on five metals of lanthanides with 4f in the core, each relaxed in both codes, our DFT code's and VASP's gradients at atoms other than the lanthanide and Pt differed by up to a quarter, and small ones and their asymmetries by more.", "The remaining notes are on the crystal's structure and ground state.", "Pr is calculated as trivalent, with its 4f electrons held in the core, so their moment and levels are left out. Its PAW file is pslibrary's, regenerated with an added f projector that was set by agreement with VASP.", "The ground state's values with spin–orbit coupling are our DFT code's without it, plus the changes that VASP finds in r²SCAN, since our DFT code can't add it with our PAW files that hold 4f electrons in the core."], "caution": "Some of these results are doubtful; see the notes after them.", "structure": {"cell": {"a": 3.955, "b": 10.936, "c": 4.563}, "sites": [["Pr", "4c", 0, 0.137, 0.25], ["Pt", "4c", 0, 0.4126, 0.25]], "relaxed_in": "r²SCAN", "starting_structure": "a calculated one from the Materials Project"}, "values": {"sites": {"Pr": {"Vzz_1e21_V_per_m2": null}, "Pt": {"Vzz_1e21_V_per_m2": 14.6, "asymmetry": 0.81, "Vzz_axis": "along a"}}}, "ground_state": {"method": "r²SCAN", "program": "our DFT code", "energy_above_hull_meV_per_atom": 5, "magnetic_order_without_4f_moments": "none"}, "notes_on_the_results": {"notes": ["In 10²¹ V/m², Vzz comes out as +2.09 (asymmetry 0.16) at Pr. That isn't given as a value, since the 4f electrons are frozen as a round shell, which leaves out their own gradient.", "By Löwdin's projections in our DFT code, Pt's d orbitals hold 9.07 electrons, and dxy + dx²−y² − (dxz + dyz)/2 − dz² is −0.04, with z along the axis of Vzz. These counts move charge from anions to cations, so they compare only between sites with like neighbours, and to about 0.03 electron. A positive imbalance makes Vzz more positive, but uneven p orbitals, which aren't counted, often outweigh it.", "The gradient at Pt is what is left of large parts that cancel.", "Where the asymmetry is near 1, Vzz's sign and axis say little.", "The remaining notes are on the crystal's structure and ground state.", "The crystal lies 5 meV per atom above another structure of this formula, one from the Materials Project in space group Pnma."]}, "run_times": {"this_property": ["Our DFT code, r²SCAN single point with electric field gradients (4 atoms, 10,584 k-points): 6.5 min on 4 vCPUs (Intel Xeon).", "Our DFT code, r²SCAN single point with electric field gradients on a coarser k-mesh as a check (4 atoms, 3,900 k-points): 1.9 min on 4 vCPUs (Intel Xeon).", "Our DFT code, r²SCAN single point (4 atoms, 2,160 k-points): 31 s on 4 vCPUs (AMD EPYC).", "Together these used 35 vCPU-minutes."]}}